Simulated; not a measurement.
{"formula": "TiVMn", "space_group": "Amm2", "property": "plasma frequency and Fermi velocity", "method": {"name": "r²SCAN", "program": "The DFT code and BoltzTraP2 26.3.1", "known_error": "In our tests on 28 metals, its plasma frequencies missed the measured ones by 13% in the median and were mostly too high, most of all in the magnets Fe and FeSn, at 1.7 and 2.6 times the measured."}, "notes": ["BoltzTraP2 interpolated the bands from 221 irreducible k-points. The sums over the Fermi surface are at 300 K, without spin–orbit coupling. The plasma frequency is Drude's, unscreened. All electrons are taken to have one mean free path λ, which isn't calculated. Correlations that make electrons heavier are left out.", "These are the figures of the magnetic order that is given, and can change much with that order.", "The remaining notes are on the crystal's structure and ground state.", "r²SCAN can give a metal moments that are too large, or that the real one lacks, and can choose the wrong order."], "structure": {"cell": {"a": 7.734, "b": 5.031, "c": 8.764}, "sites": [["Ti", "4c", 0.1935, 0, 0], ["Ti", "4c", 0.3193, 0, 0.3332], ["V", "4c", 0.2596, 0, 0.6654], ["V", "4d", 0, 0.2424, 0.2533], ["Mn", "2a", 0, 0, 0.4979], ["Mn", "2b", 0.5, 0, 0.8401], ["Mn", "4e", 0.5, 0.2409, 0.0812]], "relaxed_in": "r²SCAN", "starting_structure": "a calculated one from the Alexandria database"}, "values": {"plasma_frequency_eV": 2.21, "rms_fermi_velocity_1e5_m_per_s": 1.93, "resistivity_times_mean_free_path_1e-16_ohm_m2": 21.7, "lowest_plasma_frequency_eV": 1.86, "highest_plasma_frequency_eV": 2.4, "resistivity_times_mean_free_path_along_best_axis_1e-16_ohm_m2": 19.1, "resistivity_times_mean_free_path_along_worst_axis_1e-16_ohm_m2": 28.1, "spin_polarisation_of_current_percent": -1}, "ground_state": {"method": "r²SCAN", "program": "dft", "energy_above_hull_meV_per_atom": 59, "magnetic_order": "ferrimagnetic"}, "notes_on_the_results": {"notes": ["The plasma frequency is 2.40 eV along b, 2.33 along c and 1.86 along a, with a root mean square of 2.21.", "The resistivity times λ is 19.1 × 10⁻¹⁶ Ω m² along b, 19.9 along c and 28.1 along a, with a harmonic mean of 21.7.", "The mean plasma frequency is 1.56 eV for the majority spin and 1.57 eV for the minority spin, which add in squares. In these sums the two spins have 0.52 and 0.20 states per eV and atom, with root-mean-square velocities of 1.60 and 2.62 × 10⁵ m/s. With one relaxation time, the current's spin polarisation is 1%, in favour of the minority spin.", "The remaining notes are on the crystal's structure and ground state.", "Another structure of this formula, one from Alexandria in space group Imma, lies 46 meV per atom below the crystal."]}, "run_times": {"this_property": ["r²SCAN single point with band energies, 3 runs (12 atoms, 600 k-points, spin-polarised): from 73 s (bands at 221 k-points) to 2.6 min (bands at 320 k-points) on 16 vCPUs (Intel Xeon), summing to 5.5 min.", "BoltzTraP2, band interpolation and Boltzmann transport, 2 runs (12 atoms, 20 bands): 5 s (90 irreducible k-points) and 6 s (221 irreducible k-points) on 4 vCPUs (AMD EPYC).", "Together these used 89 vCPU-minutes."]}}